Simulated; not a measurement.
{"formula": "SrCaAu10", "space_group": "Pmmm", "property": "orbital make-up of the electronic states", "method": {"name": "r²SCAN, with Löwdin's projections of the states", "program": "our DFT code", "known_error": "In our tests on 61 crystals, our DFT code and VASP agreed within 0.05 eV on a centre and 1 point on a share nine times in ten, but another choice of orbitals often changes a share by 10 to 60% of itself, and typically moves a centre by 0.1 eV, or by 0.3 for an early metal's d and 0.7 for a metal's p."}, "notes": ["Our DFT code projects the states on free atoms' orbitals, made orthogonal by Löwdin's method, and our own script averages over energy, so counts and shares are approximate.", "A shell's centre is the mean energy of the middle 80% of its filled states, over all its element's atoms, and its marks are the means around their 10% and 90% points. Its count includes its share of the bonds, so a formally empty shell has one too.", "Energies are from the Fermi level, and states are counted down to −12 eV. A shell may have gaps between its marks, so its centre is a mean and needn't be a level. Weight in a distant band can pull a mark far out, and the centre too.", "Densities of states are of both spins, and are converged to about 5%, except beside narrow peaks and in dips. Those at the Fermi level are averaged over about 0.1 eV, so beside a steep edge they take in its tail.", "The empty d shells of Sr and Ca are projected on for the shares, and not for the counts.", "The d shells of Sr and Ca are wide enough to take in part of the neighbours' states, so their weight at the Fermi level can be too high.", "These states are calculated without spin–orbit coupling, which would split Au 5d."], "caution": "Some of these results are doubtful; see the notes after them.", "values": {"filled_shells": {"Au 5d": {"electrons_per_atom": 9.8, "centre_eV": -4.65, "lower_mark_eV": -6.5, "upper_mark_eV": -2.8}}, "states_at_the_fermi_level_per_eV_per_atom": 0.3, "mean_states_per_eV_per_atom_in_ranges_from_the_fermi_level": {"−1.5 to 0 eV": 0.24, "−0.3 to 0 eV": 0.27, "0 to 0.3 eV": 0.36, "0 to 1.5 eV": 0.41}, "shares_at_the_fermi_level_percent": {"Au 5d": 23, "Sr 4d": 10, "Ca 3d": 7, "the rest": 60}, "states_at_the_fermi_level_per_eV_per_atom_of_its_element": {"Sr 4d": 0.35, "Ca 3d": 0.25, "Au 5d": 0.084}}, "structure": {"cell": {"a": 4.64, "b": 5.595, "c": 9.698}, "sites": [["Sr", "1a", 0, 0, 0], ["Ca", "1g", 0, 0.5, 0.5], ["Au", "1d", 0.5, 0, 0.5], ["Au", "1f", 0.5, 0.5, 0], ["Au", "2q", 0, 0, 0.3385], ["Au", "2r", 0, 0.5, 0.1743], ["Au", "4v", 0.5, 0.2498, 0.2506]], "relaxed_in": "r²SCAN", "starting_structure": "a calculated one from the Alexandria database"}, "ground_state": {"method": "r²SCAN", "program": "our DFT code", "energy_above_hull_meV_per_atom": 3, "magnetic_order": "none"}, "notes_on_the_results": {"notes": ["Within 1.5 eV of the Fermi level the density of states, per eV and atom and averaged over about 0.1 eV, is highest (0.47) at +1.10 eV. Within 1.5 eV of the Fermi level it is lowest (0.20) at the lower end of that range.", "The rest of the states lies in shells that aren't named, such as most elements' outer s, or in no orbital, as between the atoms. At the Fermi level it is so large that the named shells are a poor description. Most metals' empty p shells aren't projected on, so their neighbours' counts and shares take in part of that weight."]}, "run_times": {"this_property": ["Our DFT code, r²SCAN single point with density of states, 2 runs (12 atoms, 224 k-points, 1,176-point k-mesh for the density of states): 38 to 46 s each on 16 vCPUs (AMD EPYC).", "Of these, the runs added for the analysis of the shells (methods run: r²SCAN) used 10 vCPU-minutes.", "Of these, the runs added for the analysis of the Fermi level (methods run: r²SCAN) used 12 vCPU-minutes.", "A calculation may also rest on runs that weren't added for it."]}}